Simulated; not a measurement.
{"formula": "Pd2Cu5Zn", "space_group": "Pbam", "property": "plasma frequency and Fermi velocity", "method": {"name": "r²SCAN", "program": "The DFT code and BoltzTraP2 26.3.1", "known_error": "In our tests on 28 metals, its plasma frequencies missed the measured ones by 13% in the median and were mostly too high, most of all in the magnets Fe and FeSn, at 1.7 and 2.6 times the measured."}, "notes": ["BoltzTraP2 interpolated the bands from 1190 irreducible k-points. The sums over the Fermi surface are at 300 K, without spin–orbit coupling. The plasma frequency is Drude's, unscreened. All electrons are taken to have one mean free path λ, which isn't calculated. Correlations that make electrons heavier are left out."], "structure": {"cell": {"a": 5.248, "b": 10.49, "c": 3.656}, "sites": [["Pd", "4g", 0.2402, 0.3773, 0], ["Cu", "2b", 0, 0, 0.5], ["Cu", "4g", 0.2379, 0.1285, 0], ["Cu", "4h", 0.0107, 0.7515, 0.5], ["Zn", "2d", 0, 0.5, 0.5]], "relaxed_in": "r²SCAN", "starting_structure": "a calculated one from the Alexandria database"}, "values": {"plasma_frequency_eV": 5.78, "rms_fermi_velocity_1e5_m_per_s": 8.59, "resistivity_times_mean_free_path_1e-16_ohm_m2": 13.4, "lowest_plasma_frequency_eV": 5.67, "highest_plasma_frequency_eV": 5.94, "resistivity_times_mean_free_path_along_best_axis_1e-16_ohm_m2": 12.4, "resistivity_times_mean_free_path_along_worst_axis_1e-16_ohm_m2": 14.0}, "ground_state": {"method": "r²SCAN", "program": "dft", "energy_above_hull_meV_per_atom": 16, "magnetic_order": "none"}, "notes_on_the_results": {"notes": ["The plasma frequency is 5.94 eV along c, 5.72 along b and 5.67 along a, with a root mean square of 5.78. On their own k-mesh, these sums have 0.22 states per eV and atom at the Fermi level.", "The resistivity times λ is 12.4 × 10⁻¹⁶ Ω m² along c, 13.9 along a and 14.0 along b, with a harmonic mean of 13.4."]}, "run_times": {"this_property": ["r²SCAN single point with band energies, 9 runs (16 atoms, 216 k-points): from 22 s (bands at 80 k-points) to 91 s (bands at 469 k-points) on 16 vCPUs, summing to 7.8 min.", "BoltzTraP2, band interpolation and Boltzmann transport, 4 runs (16 atoms, 6 bands): from 11 s (469 irreducible k-points) to 19 s (1,190 irreducible k-points) on 4 vCPUs (AMD EPYC), summing to 61 s.", "Together these used 2.1 vCPU-hours."]}}